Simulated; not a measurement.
{"formula": "Cd2TeSe", "space_group": "P-4m2", "property": "surface energy and band edges", "of": {"face": "(1 0 0)", "termination": "half a plane of CdTe, with CdSe at 2.23 Å beneath it as cut"}, "method": {"name": "r²SCAN+rVV10 on a slab", "program": "dft", "known_error": "In our r²SCAN tests on ten faces, ionisation energies were 0.8 eV too low on average and up to 1.7 (MgO and ZnO), and seven faces' affinities 0.4 eV off on average and up to 1.2; the surface energy is untested."}, "notes": ["The cut leaves half of one plane on each side, and a face that ends in a whole plane can have very different values.", "The cut breaks 3.6 Cd–Se (2.67 Å) and 3.6 Cd–Te (2.80 Å) bonds per nm², for the two new faces together.", "The slab is bare and stoichiometric. A learned potential (PET-OMat) chose its cut and starting positions, from which r²SCAN+rVV10 relaxed it, with its middle held. A reconstruction may have been missed.", "The remaining notes are on the crystal's structure and ground state.", "Without spin–orbit coupling, a narrow gap in r²SCAN+rVV10 of a compound of Sb, Te, Hg or Tl can be too wide as well as too narrow.", "With spin–orbit coupling a gap in r²SCAN+rVV10 is usually too narrow, so it needn't be nearer the real one than the gap without."], "caution": "Some of these results are doubtful; see the notes after them.", "structure": {"cell": {"a": 4.47, "c": 6.284}, "sites": [["Cd", "2g", 0, 0.5, 0.2679], ["Te", "1a", 0, 0, 0], ["Se", "1c", 0.5, 0.5, 0.5]], "relaxed_in": "r²SCAN+rVV10", "starting_structure": "a calculated one from the Materials Project", "slab": {"atoms": 48, "thickness_A": 26.8, "surface_cell": {"a": 4.47, "b": 12.57, "gamma": 90.0}}}, "values": {"surface_energy_J_per_m2": 0.5, "ionisation_energy_eV": 5.79, "electron_affinity_eV": 4.87, "gap_at_face_eV": 0.92, "tensile_surface_stress_averaged_over_directions_N_per_m": 0.2, "outer_atoms_move_out_from_slab_middle_A": {"Cd": -0.69, "Te": 0.32}}, "ground_state": {"method": "r²SCAN+rVV10", "program": "dft", "energy_above_hull_meV_per_atom": 15, "magnetic_order": "none"}, "notes_on_the_results": {"notes": ["Relaxing moves Cd atoms by up to 1.0 Å, so the values are of a face that has rearranged, and may no longer end as it was cut.", "A calculation of the band edges in HSE06 failed.", "The values leave out spin–orbit coupling, which takes the crystal's gap from 0.92 to 0.70 eV, and can move both band edges.", "Another cut of this face gives 0.4 J/m², as the mean of its two sides."]}, "run_times": {"this_property": ["The learned potential PET-OMat, first guess at the structure, which DFT may not use (4 atoms): 7 s on 4 vCPUs (Intel Xeon).", "The learned potential PET-OMat, screening and relaxations of candidate slabs, 3 runs (at most 128 atoms): from 28 s (1 face) to 2.1 min (12 faces) on 16 vCPUs (Intel Xeon), summing to 3.1 min.", "r²SCAN+rVV10 relaxation in a fixed cell (28 atoms, 12 k-points, cell with vacuum, 4 steps): 5 s on one H100 GPU.", "r²SCAN+rVV10 relaxation in a fixed cell, 5 runs (cell with vacuum, 5 steps): from 29 s (24 atoms, 16 k-points) to 1.8 min (48 atoms, 10 k-points) on 16 vCPUs, summing to 5.5 min.", "r²SCAN+rVV10 relaxation in a fixed cell, 2 runs (16 atoms, cell with vacuum): 28 s (16 k-points, 6 steps) and 88 s (20 k-points, 5 steps) on 4 vCPUs.", "r²SCAN+rVV10 single point, 10 runs: from 11 s (4 atoms, 320 k-points) to 1.8 min (28 atoms, 20 k-points, cell with vacuum) on 4 vCPUs, summing to 6.3 min.", "r²SCAN+rVV10 single point, 7 runs (cell with vacuum): from 20 s (24 atoms, 25 k-points) to 72 s (48 atoms, 21 k-points) on 16 vCPUs (AMD EPYC), summing to 4.4 min.", "r²SCAN+rVV10 single point (32 atoms, 21 k-points, cell with vacuum): 4 s on one H100 GPU.", "r²SCAN+rVV10 single point with band energies, 4 runs (cell with vacuum): from 26 s (24 atoms, 25 k-points, bands at 13 k-points) to 2.4 min (48 atoms, 21 k-points, bands at 21 k-points) on 16 vCPUs (AMD EPYC), summing to 5.4 min.", "r²SCAN+rVV10 single point with band energies, 2 runs (4 atoms, bands at 1 k-point): 6 s (108 k-points) and 7 s (245 k-points) on 4 vCPUs (AMD EPYC).", "HSE06 single point (4 atoms, 108 k-points): 15 s on 16 vCPUs (Intel Xeon).", "HSE06 single point, 3 runs (cell with vacuum): from 3.7 min (16 atoms, 12 k-points) to 21 min (28 atoms, 6 k-points) on 16 vCPUs (AMD EPYC), summing to 29 min.", "HSE06 single point, unfinished (32 atoms, 8 k-points, cell with vacuum): 5.0 h on 16 vCPUs (AMD EPYC).", "Together these used 93 vCPU-hours and 9 s of an H100.", "These runs were for 4 cuts of its faces together."]}}